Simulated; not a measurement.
{"formula": "P2TeS6", "space_group": "R3", "property": "Pockels effect", "method": {"name": "r²SCAN perturbation theory for χ⁽²⁾, the Raman tensors and the Born charges, and r²SCAN+rVV10 finite displacements for the vibrations at Γ, in a clamped cell at 0 K and at low optical frequency", "program": "The DFT code, with our own scripts for combining those by Veithen, Gonze and Ghosez's formula", "known_error": "In our tests on ten bulk crystals with gaps over 1.5 eV in r²SCAN, a main entry was typically 16% from the measured one and 0.6 to 1.3 times it, but three or four times off against films of AlN and GaN, and other entries were rougher."}, "notes": ["r is in Voigt's notation, with x along a and z along c. Symmetry gives the entries that aren't listed, and all change sign in the inverted crystal.", "Each largest value is over all polarisations of the light and directions of the field. The field's sense, which isn't given, is the one that makes r positive, and its parts' signs follow that.", "A field E changes the refractive index n by −n³rE/2.", "The values leave out spin–orbit coupling.", "The remaining notes are on the crystal's structure and ground state.", "The gap in r²SCAN+rVV10 is typically 20 to 30% too narrow, by our tests.", "With spin–orbit coupling a gap in r²SCAN+rVV10 is usually too narrow, so it needn't be nearer the real one than the gap without."], "values": {"largest_r_pm_per_V": 5.7, "largest_n3r_pm_per_V": 129, "largest_n3r_over_the_permittivity_along_the_field_pm_per_V": 7.22, "of_the_largest_r": {"light_polarised": "at θ = 57° from z and φ = 0° from x", "field": "at θ = 78° from z and φ = 88° from x", "electrons_part_pm_per_V": 1.57, "ions_part_pm_per_V": 4.12, "clamped_permittivity_along_the_field": 30.6, "vibrations_that_give_most": [{"frequency_cm-1": 119, "part_pm_per_V": 2.07, "kinetic_energy": "53% on Te and 41% on S"}, {"frequency_cm-1": 179, "part_pm_per_V": 0.97, "kinetic_energy": "75% on S and 21% on P"}, {"frequency_cm-1": 81, "part_pm_per_V": 0.93, "kinetic_energy": "97% on S"}]}, "of_the_largest_n3r": {"light_polarised": "at θ = 72° from z and φ = 0° from x", "field": "at θ = 85° from z and φ = 88° from x", "refractive_index": 2.908, "r_pm_per_V": 5.26, "electrons_part_pm_per_V": 1.83, "ions_part_pm_per_V": 3.43, "vibrations_that_give_most": [{"frequency_cm-1": 81, "part_pm_per_V": 1.34, "kinetic_energy": "97% on S"}, {"frequency_cm-1": 119, "part_pm_per_V": 1.08, "kinetic_energy": "53% on Te and 41% on S"}]}, "of_the_largest_n3r_over_the_permittivity": {"light_polarised": "along c", "field": "along c", "refractive_index": 2.274, "r_pm_per_V": 3.72, "electrons_part_pm_per_V": 3.23, "ions_part_pm_per_V": 0.49, "clamped_permittivity_along_the_field": 6.06, "vibrations_that_give_most": [{"frequency_cm-1": 239, "part_pm_per_V": 0.41, "kinetic_energy": "95% on S"}, {"frequency_cm-1": 127, "part_pm_per_V": 0.24, "kinetic_energy": "99% on S"}]}, "r_pm_per_V": {"r33": -3.72, "r22": 3.6, "r41": 3.33, "r51": -0.13, "r11": -0.11, "r13": -0.07}, "electrons_parts_pm_per_V": {"r33": -3.23, "r22": 2.0, "r41": 0.0, "r51": -0.06, "r11": -0.12, "r13": -0.04}, "ions_parts_pm_per_V": {"r33": -0.49, "r22": 1.6, "r41": 3.33, "r51": -0.07, "r11": 0.01, "r13": -0.03}, "refractive_indices_for_light_polarised": {"across c": 3.017, "along c": 2.274}}, "structure": {"cell": {"a": 6.141, "c": 19.541}, "sites": [["P", "3a", 0, 0, 0], ["P", "3a", 0, 0, 0.1136], ["Te", "3a", 0, 0, 0.3896], ["S", "9b", 0, 0.6828, 0.1427], ["S", "9b", -0.0084, 0.3126, 0.9712]], "relaxed_in": "r²SCAN+rVV10", "starting_structure": "a guess, made by putting other elements into another crystal's structure, and relaxing or resizing it with learned potentials"}, "ground_state": {"method": "r²SCAN+rVV10", "program": "dft", "energy_above_hull_meV_per_atom": 0, "magnetic_order": "none"}, "notes_on_the_results": {"notes": ["The electrons' response keeps r²SCAN's own gap, which is about 1.6 eV on its k-mesh, though a mesh can miss the band edges. The cell is clamped, as above its acoustic resonances, so the part that a piezoelectric strain adds is left out."]}, "run_times": {"this_property": ["r²SCAN DFPT Raman tensors and χ⁽²⁾ with their ground state (9 atoms, 4×4×4 k-mesh, further k-points of its own for the field's response): 36 s on 16 vCPUs (AMD EPYC).", "r²SCAN+rVV10 finite-difference Γ-point phonons with their ground state (9 atoms, 81 k-points): 38 s on 16 vCPUs (AMD EPYC).", "r²SCAN DFPT permittivity and Born charges with their ground state (9 atoms, 81 k-points, further k-points of its own for the field's response): 10 s on 16 vCPUs (AMD EPYC).", "Together these used 22 vCPU-minutes."]}}